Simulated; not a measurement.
{"formula": "LaPdSn", "space_group": "P-62m", "property": "electron–phonon coupling and superconductivity", "method": {"name": "Harmonic phonons and their coupling to the electrons by linear response in PBEsol, with spin–orbit coupling, and then the isotropic Eliashberg equations, with an assumed μ* of 0.13, the conventional value (arXiv:cond-mat/9604124), which we take at the phonons' root mean square energy", "program": "dft", "known_error": "In our tests on 11 heavy superconductors it gave 0.4 to 3.4 times the measured transition temperatures, and typically 0.8 times."}, "notes": ["The mesh of phonons stands for a supercell 13 Å wide. The electrons' smearing of 0.4 eV, with which the phonons were calculated, can hide a weak charge-density wave. For the sums over the Fermi surface, the phonons and their coupling were interpolated onto a much denser mesh.", "A transition temperature of zero means that none was found down to 0.1 K.", "It's in PBEsol since we don't run r²SCAN's linear response with spin–orbit coupling."], "caution": "Some of these results are doubtful; see the notes after them.", "structure": {"cell": {"a": 7.7, "c": 4.213}, "sites": [["La", "3f", 0.4152, 0, 0], ["Pd", "1a", 0, 0, 0], ["Pd", "2d", "1/3", "2/3", 0.5], ["Sn", "3g", 0.7536, 0, 0.5]], "relaxed_in": "r²SCAN", "starting_structure": "a calculated one from the Materials Project"}, "values": {"electron_phonon_coupling_lambda": 0.16, "lambda_by_the_element_that_moves": {"La": 0.06, "Pd": 0.06, "Sn": 0.05}, "three_lowest_branches_share_of_lambda_percent": 24, "most_strongly_coupled_share_of_the_zone_that_gives_half_of_lambda_percent": 35, "superconducting_temperature_K": 0.0, "superconducting_temperature_at_other_mu_star_K": {"0.10": 0, "0.16": 0}, "superconducting_temperature_anisotropic_K": 0.0, "sommerfeld_coefficient_with_phonon_enhancement_mJ_per_K2_per_mol_of_formula_units": 2.1, "states_of_both_spins_at_fermi_level_per_eV_per_atom": 0.26, "plasma_energy_eV": 2.1, "root_mean_square_fermi_speed_1e6_m_per_s": 0.38, "coupling_weighted_logarithmic_mean_phonon_energy_meV": 11, "coupling_weighted_root_mean_square_phonon_energy_meV": 12, "lambda_times_mean_square_phonon_energy_meV2": 23, "phonon_energy_below_which_half_of_lambda_lies_meV": 11, "highest_phonon_energy_meV": 22}, "ground_state": {"method": "r²SCAN", "program": "dft", "energy_above_hull_meV_per_atom": 0, "magnetic_order": "none"}, "notes_on_the_results": {"notes": ["The values aren't for the structure given, but for the one to which it relaxes again in PBEsol without spin–orbit coupling, where its volume is 3.6% smaller.", "With an eighth of the points on the mesh for the Fermi surface, λ comes out 1% lower. The full mesh's density of states is within 3% of the converged one. The phonons' own mesh wasn't refined. At q = (0, 0, 0.5) and q = (0.5, 0, 0.5) in the reciprocal axes of the cell that is given, where a distortion would double the primitive cell, the phonons are merely interpolated, so an instability there could be missed."]}, "run_times": {"this_property": ["PBEsol single point, 2 runs (9 atoms): 8 s (54 k-points) and 18 s (588 k-points) on 4 vCPUs (AMD EPYC).", "PBEsol relaxation (9 atoms, 225 k-points, 5 steps): 25 s on 4 vCPUs (AMD EPYC).", "PBEsol+SOC DFPT electron–phonon coupling with its ground state, Boltzmann resistivity and Eliashberg equations (9 atoms, 324 k-points, 12-point q-mesh, 6,144-point fine k- and q-mesh): 64 min on 60 vCPUs (Intel Xeon).", "Together these used 64 vCPU-hours."]}}